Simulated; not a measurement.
{"formula": "FeNiRh4Al2", "space_group": "P4/mmm", "property": "magnetic moments under pressure", "method": {"name": "r²SCAN, from cells of slightly less and more volume with the shape and atoms relaxed, at 0 K", "program": "dft", "known_error": "In our tests of r²SCAN on three strongly magnetic metals, the net moment's fall with pressure was within 12% of the measured one in two of them, but three times too small in YFe₂, and in 29 crystals whose d ln m/d ln V was 1 or more, another meta-GGA found no magnetic order in half, and typically differed by a factor of two in the rest."}, "notes": ["The remaining notes are on the crystal's structure and ground state.", "r²SCAN can give a metal moments that are too large, or that the real one lacks, and can choose the wrong order."], "caution": "Some of these results are doubtful; see the notes after them.", "values": {"log_moment_slope_with_log_volume": 0.45, "hydrostatic_bulk_modulus_GPa": 218}, "structure": {"cell": {"a": 4.195, "c": 5.949}, "sites": [["Fe", "1a", 0, 0, 0], ["Ni", "1d", 0.5, 0.5, 0.5], ["Rh", "4i", 0, 0.5, 0.2489], ["Al", "1b", 0, 0, 0.5], ["Al", "1c", 0.5, 0.5, 0]], "relaxed_in": "r²SCAN", "starting_structure": "a calculated one from the Open Quantum Materials Database"}, "ground_state": {"method": "r²SCAN", "program": "dft", "energy_above_hull_meV_per_atom": 0, "magnetic_order": "ferromagnetic"}, "notes_on_the_results": {"notes": ["With 2% less and more volume (steps of 0.02 in ln V), and the shape and atoms relaxed, in the same magnetic order, the pressure changes by +4.55 and −4.15 GPa, which is a bulk modulus of 218 GPa. Each 1% of volume changes a by 0.33% and c by 0.34%.", "The integral of the spin density's size, which is 0.90 μB per atom, changes by −0.91% when squeezed and by +0.88% when stretched, so d ln m/d ln V is 0.45. The net moment changes by −0.039 and +0.036 μB per formula unit.", "Its elastic constants didn't settle whether the structure is mechanically stable, and these results are for it with its symmetry kept."]}, "run_times": {"this_property": ["r²SCAN relaxation in a fixed cell, 5 runs (8 atoms, 810 k-points, spin-polarised, 2 steps): 35 to 50 s each on 16 vCPUs (AMD EPYC), summing to 3.4 min."]}}